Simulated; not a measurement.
{"formula": "Cu9(PO4)8", "space_group": "P-1", "property": "orbital make-up of the electronic states", "method": {"name": "r²SCAN, with Löwdin's projections of the states", "program": "our DFT code", "known_error": "In our tests on 61 crystals, our DFT code and VASP agreed within 0.05 eV on a centre and 1 point on a share nine times in ten, but another choice of orbitals often changes a share by 10 to 60% of itself, and typically moves a centre by 0.1 eV, or by 0.3 for an early metal's d and 0.7 for a metal's p."}, "notes": ["Our DFT code projects the states on free atoms' orbitals, made orthogonal by Löwdin's method, and our own script averages over energy, so counts and shares are approximate.", "A shell's centre is the mean energy of the middle 80% of its filled states, over all its element's atoms, and its marks are the means around their 10% and 90% points. Its count includes its share of the bonds, so a formally empty shell has one too.", "What a shell has below the lowest energy that is counted, as in the 2s bands of N, O and F, is left out, so its count can be short.", "Energies are from the Fermi level, and states are counted down to −12 eV. A shell may have gaps between its marks, so its centre is a mean and needn't be a level. Weight in a distant band can pull a mark far out, and the centre too.", "Densities of states are of both spins, and are converged to about 5%, except beside narrow peaks and in dips. Those at the Fermi level are averaged over about 0.1 eV, so beside a steep edge they take in its tail.", "The rest of the states lies in shells that aren't named, such as most elements' outer s, or in no orbital, as between the atoms. Most metals' empty p shells aren't projected on, so their neighbours' counts and shares take in part of that weight.", "The remaining notes are on the crystal's structure and ground state.", "Without a U, r²SCAN can turn an insulating oxide or halide with moments into a metal.", "r²SCAN can give a metal moments that are too large, or that the real one lacks, and can choose the wrong order."], "caution": "The crystal's structure or ground state is in some doubt; see the notes after the results.", "structure": {"cell": {"a": 8.651, "b": 8.768, "c": 9, "alpha": 111.75, "beta": 99.01, "gamma": 106.17}, "sites": [["Cu", "1a", 0, 0, 0], ["Cu", "1e", 0.5, 0.5, 0], ["Cu", "1f", 0.5, 0, 0.5], ["Cu", "2i", 0.1506, 0.8154, 0.5567], ["Cu", "2i", 0.2159, 0.3858, 0.4391], ["Cu", "2i", 0.2861, 0.7754, 0.0683], ["P", "2i", 0.0946, 0.566, 0.7135], ["P", "2i", 0.1489, 0.9285, 0.2704], ["P", "2i", 0.3403, 0.1225, 0.8975], ["P", "2i", 0.4679, 0.6166, 0.3508], ["O", "2i", 0.0563, 0.3782, 0.5643], ["O", "2i", 0.0741, 0.4134, 0.2796], ["O", "2i", 0.0814, 0.7495, 0.1109], ["O", "2i", 0.095, 0.0663, 0.2352], ["O", "2i", 0.102, 0.9223, 0.4226], ["O", "2i", 0.1872, 0.5674, 0.8727], ["O", "2i", 0.2161, 0.0138, 0.9566], ["O", "2i", 0.2147, 0.7004, 0.674], ["O", "2i", 0.3169, 0.028, 0.7063], ["O", "2i", 0.3152, 0.3004, 0.9366], ["O", "2i", 0.3405, 0.3366, 0.5881], ["O", "2i", 0.3429, 0.9622, 0.2865], ["O", "2i", 0.3814, 0.4333, 0.3423], ["O", "2i", 0.4063, 0.7572, 0.4541], ["O", "2i", 0.4295, 0.6137, 0.1752], ["O", "2i", 0.4782, 0.8388, 0.0083]], "relaxed_in": "r²SCAN", "starting_structure": "a calculated one from the Materials Project"}, "values": {"filled_shells": {"Cu 3d": {"electrons_per_atom": 9.1, "centre_eV": -2.78, "lower_mark_eV": -5.6, "upper_mark_eV": -1.2}, "P 3p": {"electrons_per_atom": 1.0, "centre_eV": -5.78, "lower_mark_eV": -7.3, "upper_mark_eV": -2.5}, "O 2p": {"electrons_per_atom": 5.0, "centre_eV": -3.73, "lower_mark_eV": -7.3, "upper_mark_eV": -1.1}}, "states_at_the_fermi_level_per_eV_per_atom": 0.14, "mean_states_per_eV_per_atom_in_ranges_from_the_fermi_level": {"−1.5 to 0 eV": 0.58, "−0.3 to 0 eV": 0.097, "0 to 0.3 eV": 0.1, "0 to 1.5 eV": 0.19}, "shares_at_the_fermi_level_percent": {"O 2p": 57, "Cu 3d": 37, "P 3p": 1, "the rest": 6}, "states_at_the_fermi_level_per_eV_per_atom_of_its_element": {"Cu 3d": 0.28, "P 3p": 0.006, "O 2p": 0.12}}, "ground_state": {"method": "r²SCAN", "program": "our DFT code", "energy_above_hull_meV_per_atom": 87, "magnetic_order": "ferromagnetic", "kind_of_order_is_decided_in_this_method": false}, "notes_on_the_results": {"notes": ["Within 1.5 eV of the Fermi level the density of states, per eV and atom and averaged over about 0.1 eV, is highest (1.17) at the lower end of that range. Unaveraged, it is under 0.002, as in a gap or a very light band, from about +1.17 to +1.37 eV.", "The remaining notes are on the crystal's structure and ground state.", "The magnetic order is undecided, since the lowest states are too close to rank with confidence."]}, "run_times": {"this_property": ["Our DFT code, r²SCAN single point with density of states (49 atoms, 5×5×5 k-mesh, 9×9×9 k-mesh for the density of states, spin-polarised): 21 min on 16 vCPUs (AMD EPYC)."]}}